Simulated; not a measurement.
{"formula": "CuC5NH5Cl3", "space_group": "P-1", "property": "orbital make-up of the electronic states", "method": {"name": "r²SCAN+rVV10, with Löwdin's projections of the states", "program": "our DFT code", "known_error": "In our tests on 61 crystals, our DFT code and VASP agreed within 0.05 eV on a centre and 1 point on a share nine times in ten, but another choice of orbitals often changes a share by 10 to 60% of itself, and typically moves a centre by 0.1 eV, or by 0.3 for an early metal's d and 0.7 for a metal's p."}, "notes": ["Our DFT code projects the states on free atoms' orbitals, made orthogonal by Löwdin's method, and our own script averages over energy, so counts and shares are approximate.", "A shell's centre is the mean energy of the middle 80% of its filled states, over all its element's atoms, and its marks are the means around their 10% and 90% points. Its count includes its share of the bonds, so a formally empty shell has one too.", "Energies are from the valence-band top, and states are counted down to −12 eV. A shell may have gaps between its marks, so its centre is a mean and needn't be a level. Weight in a distant band can pull a mark far out, and the centre too.", "The shares of the highest filled and the lowest empty state are means over any states that are degenerate with them. Those within 0.3 eV can differ, since a flatter band nearby can outweigh that state.", "The rest of the states lies in shells that aren't named, such as most elements' outer s, or in no orbital, as between the atoms. Most metals' empty p shells aren't projected on, so their neighbours' counts and shares take in part of that weight.", "The remaining notes are on the crystal's structure and ground state.", "r²SCAN binds monovalent Cu in halides too weakly against divalent Cu and the metal, by 0.3 to 0.5 eV for each Cu atom in our tests against measurement. So it makes the real CuCl, CuBr and CuI unstable, and halides with less Cu too stable.", "Without a U, the gap in r²SCAN+rVV10 of a compound with moments on an open d shell can be several times too narrow.", "r²SCAN+rVV10 can choose the wrong magnetic order, or give one to a crystal that really has none."], "caution": "Some of these results are doubtful; see the notes after them.", "values": {"filled_shells": {"N 2p": {"electrons_per_atom": 3.2, "centre_eV": -7.28, "lower_mark_eV": -10.9, "upper_mark_eV": -3.4}, "H 1s": {"electrons_per_atom": 0.6, "centre_eV": -6.86, "lower_mark_eV": -10.4, "upper_mark_eV": -4.4}, "Cu 3d": {"electrons_per_atom": 9.4, "centre_eV": -1.95, "lower_mark_eV": -3.8, "upper_mark_eV": -0.5}, "C 2p": {"electrons_per_atom": 2.6, "centre_eV": -5.71, "lower_mark_eV": -9.7, "upper_mark_eV": -2.3}, "Cl 3p": {"electrons_per_atom": 5.6, "centre_eV": -2.05, "lower_mark_eV": -4.1, "upper_mark_eV": -0.5}}, "shares_within_0.3_eV_of_the_valence_band_top_percent": {"Cl 3p": 64, "Cu 3d": 33, "C 2p": 1, "the rest": 2}, "shares_within_0.3_eV_of_the_conduction_band_bottom_percent": {"Cu 3d": 38, "Cl 3p": 33, "C 2p": 20, "N 2p": 6, "the rest": 3}, "shares_of_the_highest_filled_state_percent": {"Cl 3p": 70, "Cu 3d": 27, "C 2p": 1, "the rest": 2}, "shares_of_the_lowest_empty_state_percent": {"Cu 3d": 52, "Cl 3p": 44, "C 2p": 1, "the rest": 3}}, "structure": {"cell": {"a": 3.804, "b": 9.935, "c": 10.592, "alpha": 114.39, "beta": 95.23, "gamma": 94.19}, "sites": [["N", "2i", 0.1382, 0.3123, 0.1811], ["H", "2i", 0.0453, 0.8666, 0.0082], ["H", "2i", 0.0369, 0.2547, 0.2343], ["H", "2i", 0.2108, 0.2559, 0.8549], ["H", "2i", 0.3313, 0.4932, 0.367], ["H", "2i", 0.4018, 0.3644, 0.7511], ["Cu", "2i", 0.3363, 0.9023, 0.589], ["C", "2i", 0.0997, 0.2442, 0.0413], ["C", "2i", 0.2432, 0.316, 0.9675], ["C", "2i", 0.3141, 0.4488, 0.2544], ["C", "2i", 0.4245, 0.46, 0.0387], ["C", "2i", 0.4596, 0.5257, 0.1852], ["Cl", "2i", 0.0965, 0.2898, 0.473], ["Cl", "2i", 0.2656, 0.8904, 0.3652], ["Cl", "2i", 0.4044, 0.9459, 0.815]], "relaxed_in": "r²SCAN+rVV10", "starting_structure": "a measured one from the Crystallography Open Database"}, "ground_state": {"method": "r²SCAN+rVV10", "program": "our DFT code", "energy_above_hull_meV_per_atom": 156, "magnetic_order": "antiferromagnetic"}, "notes_on_the_results": {"notes": ["What a shell has below the lowest energy that is counted, as in the 2s bands of N, O and F, is left out, so its count can be short. That limit may run through a band here, so the marks and centres of N 2p and H 1s may depend on it."]}, "run_times": {"this_property": ["Our DFT code, r²SCAN+rVV10 single point with density of states (30 atoms, 63 k-points, 630-point k-mesh for the density of states, spin-polarised): 4.3 min on 16 vCPUs (AMD EPYC)."]}}